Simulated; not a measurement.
{"formula": "(NH4)2VOF4", "space_group": "Pna2_1", "property": "dielectric response", "method": {"name": "r²SCAN+U+rVV10 (U = 1 eV on V) finite displacements for the vibrations and the Born charges, by forces and Berry phases, and HSE06 perturbation theory for the electronic permittivity, at 0 K, in its magnetic order", "program": "dft", "known_error": "In our tests of this method on magnetic insulators in which HSE06 gave a value, most of them with a U, the electronic permittivity was typically 5% from the measured one (12 crystals, whose mean errors reached 10%), and the static one typically 7% (15, many measured at room temperature, whose mean errors reached 21%), but no tested crystal was molecular or hydrogen-bonded or was made of layers or chains."}, "notes": ["Perturbation theory here doesn't take r²SCAN with spin, so the electronic permittivity is HSE06's, on the same structure.", "Harmonic stretches of bonds to H lie several per cent above the real ones.", "Any group that turns in the real crystal, and would add to the static permittivity, is held here in one orientation.", "The indices and the reflectance, at normal incidence, hold well below the gap and above the vibrations, and the polarisability is by Clausius and Mossotti's relation. A single permittivity is a mean over directions, and the single index and the reflectance follow from the mean electronic permittivity. The principal indices are listed lowest first, and the birefringence is their spread.", "Tensors have x along a and y in the plane of a and b, and a Born tensor is that of the atom at its site's listed position, with a row for each direction of the field. An element's sites are numbered in the structure's order.", "The listed frequencies are harmonic, at Γ and transverse, with each degenerate set given once. Stability away from Γ wasn't calculated.", "The static permittivity is for a cell that keeps its shape, so it leaves out any part from a piezoelectric strain.", "The remaining notes are on the crystal's structure and ground state.", "r²SCAN+U+rVV10 can choose the wrong magnetic order, or give one to a crystal that really has none.", "A U can give moments to a compound with one d electron that really has none, as it does the metal SrVO₃, and VO₂, whose ions really pair."], "caution": "Some of these results are doubtful; see the notes after them.", "structure": {"cell": {"a": 7.562, "b": 11.701, "c": 5.7}, "sites": [["N", "4a", 0.0079, 0.233, 0], ["N", "4a", 0.1599, 0.4103, 0.4927], ["H", "4a", 0.0259, 0.7784, 0.6734], ["H", "4a", 0.0384, 0.1555, 0.9281], ["H", "4a", 0.0483, 0.3685, 0.5475], ["H", "4a", 0.092, 0.7282, 0.4069], ["H", "4a", 0.1138, 0.2876, -0.0068], ["H", "4a", 0.1531, 0.4236, 0.3149], ["H", "4a", 0.1735, 0.488, 0.5783], ["H", "4a", 0.2286, 0.8621, 1.0232], ["V", "4a", 0.1683, 0.0709, 0.5145], ["O", "4a", 0.2006, 0.6333, 0.1984], ["F", "4a", -0.0028, 0.1898, 0.4701], ["F", "4a", 0.0055, 1.0112, 0.7554], ["F", "4a", 0.2118, 0.6107, 0.7331], ["F", "4a", 0.221, 0.4229, 1.0037]], "relaxed_in": "r²SCAN+U+rVV10 (U = 1 eV on V)", "starting_structure": "a calculated one from the Materials Project"}, "values": {"static_permittivity": 7.68, "electronic_permittivity": 2.37, "ionic_permittivity": 5.31, "refractive_index": 1.54, "principal_refractive_indices": [1.526, 1.539, 1.556], "birefringence": 0.03, "reflectance_below_the_gap": 0.045, "electronic_polarisability_Å3_per_formula_unit": 9.45, "static_permittivity_tensor": [[7.68, 0, 0], [0, 7.51, 0], [0, 0, 7.85]], "electronic_permittivity_tensor": [[2.37, 0, 0], [0, 2.33, 0], [0, 0, 2.42]], "born_charges_e": [{"site": "N1", "mean": -0.68, "tensor": [[-0.5, 0.05, -0.12], [0.01, -0.72, 0.14], [-0.06, 0.07, -0.82]]}, {"site": "N2", "mean": -0.64, "tensor": [[-0.69, -0.02, 0.07], [-0.02, -0.61, -0.09], [0.01, -0.16, -0.61]]}, {"site": "H1", "mean": 0.53, "tensor": [[0.28, -0.04, -0.09], [-0.01, 0.37, 0.23], [0.04, 0.11, 0.95]]}, {"site": "H2", "mean": 0.44, "tensor": [[0.28, -0.03, -0.06], [-0.04, 0.58, 0.17], [-0.08, 0.14, 0.45]]}, {"site": "H3", "mean": 0.48, "tensor": [[0.73, 0.08, -0.16], [0.03, 0.45, 0.04], [-0.03, 0, 0.25]]}, {"site": "H4", "mean": 0.6, "tensor": [[0.57, -0.31, -0.27], [-0.27, 0.58, 0.27], [-0.27, 0.29, 0.64]]}, {"site": "H5", "mean": 0.51, "tensor": [[0.48, 0.3, 0.01], [0.28, 0.76, 0.01], [0.03, 0.06, 0.31]]}, {"site": "H6", "mean": 0.45, "tensor": [[0.32, 0.05, -0.12], [0.05, 0.29, -0.13], [-0.11, -0.1, 0.74]]}, {"site": "H7", "mean": 0.55, "tensor": [[0.32, 0.17, 0.08], [0.08, 0.73, 0.32], [0.09, 0.45, 0.61]]}, {"site": "H8", "mean": 0.49, "tensor": [[0.77, 0.21, 0.01], [0.11, 0.41, -0.01], [0.01, 0.02, 0.28]]}, {"site": "V", "mean": 3.56, "tensor": [[3.56, 0.08, 0.27], [0.09, 3.29, 0.29], [0.21, 0.01, 3.82]]}, {"site": "O", "mean": -1.47, "tensor": [[-1.61, 0.56, 0.65], [0.48, -1.22, -0.59], [0.62, -0.56, -1.58]]}, {"site": "F1", "mean": -1.2, "tensor": [[-1.36, 0.45, -0.1], [0.4, -1.27, 0.16], [-0.23, 0.26, -0.98]]}, {"site": "F2", "mean": -1.27, "tensor": [[-1.3, -0.41, 0.77], [-0.44, -1.01, 0.39], [0.7, 0.38, -1.51]]}, {"site": "F3", "mean": -1.15, "tensor": [[-0.89, 0.05, -0.34], [0.04, -0.9, -0.02], [-0.49, 0.05, -1.65]]}, {"site": "F4", "mean": -1.19, "tensor": [[-0.93, -0.55, 0.04], [-0.49, -1.72, -0.02], [0.06, -0.07, -0.91]]}], "infrared_active_frequencies_cm-1": [61, 74, 79, 81, 90, 98, 103, 107, 108, 125, 126, 131, 145, 155, 158, 158, 159, 167, 170, 171, 175, 182, 183, 187, 196, 198, 201, 210, 210, 217, 220, 221, 228, 231, 231, 234, 242, 249, 251, 255, 260, 263, 265, 268, 272, 275, 278, 283, 286, 287, 294, 296, 304, 308, 320, 330, 332, 333, 335, 349, 351, 364, 373, 374, 388, 391, 415, 421, 424, 428, 433, 434, 437, 439, 449, 480, 501, 506, 513, 521, 522, 538, 547, 577, 965, 973, 973, 1408, 1413, 1416, 1433, 1439, 1442, 1459, 1462, 1468, 1480, 1487, 1487, 1491, 1494, 1497, 1499, 1506, 1518, 1678, 1701, 1709, 1709, 1717, 1725, 1730, 1733, 1743, 1756, 1758, 1760, 3147, 3154, 3168, 3252, 3254, 3254, 3282, 3283, 3283, 3299, 3301, 3308, 3330, 3332, 3337, 3357, 3360, 3363, 3392, 3400, 3401, 3441, 3444, 3444], "permittivity_that_each_adds": [0.03, 0.01, 0.03, 0.01, 0.04, 0.12, 0.02, 0.0, 0.12, 0.0, 0.21, 0.06, 0.01, 0.01, 0.11, 0.14, 0.32, 0.0, 0.01, 0.01, 0.05, 0.23, 0.6, 0.11, 0.17, 0.01, 0.0, 0.06, 0.21, 0.13, 0.01, 0.12, 0.3, 0.14, 0.18, 0.0, 0.06, 0.02, 0.0, 0.14, 0.21, 0.07, 0.03, 0.01, 0.05, 0.0, 0.0, 0.01, 0.02, 0.0, 0.01, 0.03, 0.0, 0.0, 0.01, 0.01, 0.01, 0.02, 0.04, 0.01, 0.0, 0.0, 0.0, 0.01, 0.0, 0.01, 0.0, 0.01, 0.01, 0.02, 0.01, 0.0, 0.0, 0.01, 0.0, 0.04, 0.18, 0.14, 0.0, 0.06, 0.15, 0.01, 0.0, 0.01, 0.02, 0.04, 0.03, 0.0, 0.01, 0.0, 0.0, 0.0, 0.01, 0.02, 0.0, 0.0, 0.0, 0.0, 0.0, 0.01, 0.01, 0.0, 0.0, 0.0, 0.0, 0.0, 0.0, 0.0, 0.0, 0.0, 0.0, 0.0, 0.0, 0.0, 0.0, 0.0, 0.0, 0.01, 0.01, 0.0, 0.0, 0.0, 0.0, 0.01, 0.01, 0.0, 0.0, 0.01, 0.0, 0.0, 0.0, 0.0, 0.0, 0.0, 0.0, 0.0, 0.01, 0.0, 0.01, 0.0, 0.0], "other_optical_frequencies_cm-1": [15, 67, 78, 104, 130, 162, 167, 185, 197, 203, 210, 225, 227, 245, 256, 274, 277, 286, 308, 332, 350, 371, 374, 422, 430, 443, 488, 525, 528, 984, 1418, 1453, 1456, 1481, 1504, 1519, 1680, 1710, 1735, 1759, 3150, 3254, 3292, 3306, 3336, 3361, 3397, 3456], "highest_polar_longitudinal_frequency_cm-1": 3460}, "ground_state": {"method": "r²SCAN+U+rVV10", "program": "dft", "energy_above_hull_meV_per_atom": 8, "magnetic_order": "ferromagnetic", "kind_of_order_is_decided_in_this_method": false}, "notes_on_the_results": {"notes": ["Of the 5.31 that the ions add to the mean permittivity, 0.60 comes from the vibration at 183 cm⁻¹ (kinetic energy 36% F, 31% N, 16% H and 14% O). The lowest vibration that adds 0.1 or more is at 98 cm⁻¹ (40% F, 27% V, 14% N and 13% O), and adds 0.12. The polar vibrations' mean frequency, weighted by what each adds and taken over inverse squares, is 192 cm⁻¹. That leaves out those under 90 cm⁻¹, which together add only 0.08.", "The lowest optical vibration's kinetic energy is 45% F, 17% V, 16% O and 15% N, and the highest one's 92% H.", "The lowest frequency is too near zero to tell whether the crystal would distort, since for such a vibration a real one under 20 cm⁻¹ can't be told from an imaginary one.", "For comparison, the crystal was relaxed again and calculated wholly in PBEsol, with a U of 2.4 eV on V, without dispersion forces. Its volume there is 4.0% larger. Its gap on the k-mesh is then 2.25 eV. That gives a mean electronic permittivity of 2.53 and a static one of 9.52, with the lowest vibration at 42 cm⁻¹. That relaxation, and any run in PBEsol with phonons or Berry phases, count in this record's times, but not in its values.", "The remaining notes are on the crystal's structure and ground state.", "The magnetic order is undecided, since the lowest states are too close to rank with confidence."]}, "run_times": {"this_property": ["r²SCAN+U+rVV10 finite-difference Γ-point phonons with their ground state (64 atoms, 36 k-points, spin-polarised): 48 min on 16 vCPUs (Intel Xeon).", "r²SCAN+U+rVV10 single point with Berry-phase polarisation, 97 runs (64 atoms, 60 k-points, spin-polarised): 52 s to 4.1 min each on 16 vCPUs (Intel Xeon), summing to 2.3 h.", "HSE06 single point (64 atoms, 12 k-points, spin-polarised): 5.2 min on 16 vCPUs (Intel Xeon).", "HSE06 DFPT permittivity and Born charges with their ground state (64 atoms, 12 k-points, further k-points of its own for the field's response, spin-polarised): 13 min on 32 vCPUs (Intel Xeon).", "PBEsol+U single point, 2 runs (64 atoms, 16 k-points, spin-polarised): 47 to 70 s each on 4 vCPUs (Intel Xeon).", "PBEsol+U search for the lowest filling of the orbitals (64 atoms, 8 k-points, spin-polarised, light settings): 38 s on 4 vCPUs (Intel Xeon).", "PBEsol+U relaxation, 2 runs (64 atoms, spin-polarised): 51 s (16 k-points, 10 steps) and 67 s (80 k-points, 2 steps) on 16 vCPUs (Intel Xeon).", "PBEsol+U single point with band energies, 2 runs (64 atoms, 80 k-points, spin-polarised): 88 s (bands at 33 k-points) and 1.8 min (bands at 58 k-points) on 16 vCPUs (Intel Xeon).", "PBEsol+U DFPT Γ-point phonons, permittivity and Born charges with their ground state (64 atoms, 36 k-points, further k-points of its own for the field's response, spin-polarised): 13 min on 16 vCPUs (Intel Xeon).", "Together these used 63 vCPU-hours."]}}